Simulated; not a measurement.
{"formula": "Tl3TiCl7", "space_group": "Cm", "property": "band gap", "method": {"name": "HSE06, without phonons or spin–orbit coupling, but for the values that name the coupling", "program": "dft", "known_error": "We have no test on such crystals, and in our tests on other compounds of early transition metals HSE06 was usually wider than the measured gap, mostly an edge of absorption, by 0.4 to 1.0 eV."}, "notes": ["HSE06's band edges were sought on its k-mesh, at points where the ground state's bands lie at or near their edges, and where its own levels pointed to a narrower gap. So a place that symmetry doesn't fix is usually taken from those bands, and is only rough.", "The change that spin–orbit coupling makes to the gap is from HSE06 made self-consistent with it.", "In our tests on five halides of Tl or Pb, HSE06's gap with the coupling was 0.4 to 1.0 eV narrower than the measured one.", "Coordinates of k are in the reciprocal axes of the conventional cell."], "caution": "The crystal's structure or ground state is in some doubt; see the notes after the results.", "structure": {"cell": {"a": 9.54, "b": 9.788, "c": 7.323, "beta": 112.78}, "sites": [["Tl", "2a", 0, 0, 0], ["Tl", "4b", 0.0285, 0.2554, 0.4421], ["Ti", "2a", 0.518, 0, -0.0669], ["Cl", "2a", 0.3756, 0, 0.1293], ["Cl", "2a", 0.6595, 0, 0.7264], ["Cl", "2a", 0.9864, 0, 0.6165], ["Cl", "4b", 0.1834, 0.3295, 0.1264], ["Cl", "4b", 0.3643, 0.1725, 0.7322]], "relaxed_in": "r²SCAN+rVV10", "starting_structure": "a calculated one from the Alexandria database"}, "values": {"band_gap_eV": 2.47, "gap_type": "indirect", "valence_top_at": "near k = (0.67, 0, 0)", "conduction_bottom_at": "Γ", "least_direct_gap_eV": 2.53, "least_direct_gap_at": "zone-boundary point k = (0.5, 0.5, 0)", "band_gap_with_spin_orbit_eV": 2.46, "least_direct_gap_with_spin_orbit_eV": 2.53}, "ground_state": {"method": "r²SCAN+rVV10", "program": "dft", "energy_above_hull_meV_per_atom": 71, "band_gap_eV": 1.73, "band_gap_with_spin_orbit_eV": 1.72, "magnetic_order": "none"}, "notes_on_the_results": {"notes": ["The remaining notes are on the crystal's structure and ground state.", "The crystal's relaxation moved far from the starting structure.", "The crystal's strongest bonds, judged by their lengths, formed layers before its relaxation, and now form a three-dimensional network."]}, "run_times": {"this_property": ["HSE06 single point with band energies, 2 runs (11 atoms): 17 s (12 k-points, bands at 1 k-point) and 30 s (36 k-points, bands at 6 k-points) on 16 vCPUs (Intel Xeon).", "HSE06+SOC single point with band energies (11 atoms, 12 k-points, bands at 1 k-point): 1.8 min on 16 vCPUs (Intel Xeon).", "Together these used 42 vCPU-minutes."]}}